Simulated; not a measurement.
{"formula": "Gd", "space_group": "P6_3/mmc", "property": "Bader charges", "method": {"name": "r²SCAN, with Bader's analysis of the density", "program": "our DFT code", "known_error": "In our tests on over 100 crystals, our DFT code's and VASP's mean charges of an element differed by 0.01 e in the median, and by about 0.3 e at most, in perchlorates, where our DFT code's match a calculation with all the electrons."}, "notes": ["Sites are numbered by element in the order of the structure's list, and are given only where an element's atoms differ by 0.05 e or more.", "A Bader charge is not an oxidation state: in a salt it's usually smaller, and in an alloy it also counts how the atoms share the space.", "Our own script averages the atoms' charges, and gives any maximum of the density on a bond between two like atoms of a non-metal or metalloid to those atoms.", "Electrons between the atoms, as in an electride, count as an atom's unless the density has a maximum there.", "The remaining notes are on the crystal's structure and ground state.", "r²SCAN can choose the wrong magnetic order in a metal."], "caution": "The crystal's structure or ground state is in some doubt; see the notes after the results.", "values": {"mean_charges_e": {"Gd": 0.0}, "charges_of_unlike_sites_e": {"Gd1": 0.09, "Gd2": -0.09}, "mean_basin_volumes_Å3": {"Gd": 34.4}}, "structure": {"cell": {"a": 3.664, "c": 11.835}, "sites": [["Gd", "2a", 0, 0, 0], ["Gd", "2c", "1/3", "2/3", 0.25]], "relaxed_in": "r²SCAN", "starting_structure": "a calculated one from the Materials Project"}, "ground_state": {"method": "r²SCAN", "program": "our DFT code", "energy_above_hull_meV_per_atom": 32, "magnetic_order": "antiferromagnetic"}, "notes_on_the_results": {"notes": ["The remaining notes are on the crystal's structure and ground state.", "Another structure of this formula, a measured one (COD 9010991) in space group P6_3/mmc too but with its atoms arranged differently, lies 32 meV per atom below the crystal.", "A non-collinear magnetic order, of which none was calculated, is likely to be lower.", "In its magnetic order, a distortion shifts atoms by up to 0.05 Å, which is averaged out in the structure that is given."]}, "run_times": {"this_property": ["Our DFT code, r²SCAN single point with Bader charges (4 atoms, 1,944 k-points, spin-polarised): 50 s on 16 vCPUs (AMD EPYC)."]}}